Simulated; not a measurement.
{"formula": "RbLaW2O8", "space_group": "C2/m", "property": "lattice thermal conductivity", "of": {"temperature_K": 600}, "method": {"name": "the phonons' Boltzmann equation with three-phonon, four-phonon and isotope scattering, and wave-like tunnelling between branches, on forces from r²SCAN", "program": "The DFT code, phono3py 4.13 and FourPhonon 1.3, with our own scripts for the force constants", "known_error": "In our test of r²SCAN near 300 K on 7 crystals with such strongly damped phonons, it was typically a factor of 1.4 from the measured value, and mostly too low."}, "notes": ["The conductivity is a mean over directions, for the perfect lattice as it is at 0 K, whether or not that survives to this temperature.", "The force constants were fitted to the forces in 70 randomly displaced supercells, with Born charges found by perturbation theory with r²SCAN.", "The strongest bonds set the cubic forces' share, which says little of a loosely held atom.", "The carriers' medians are weighted by the heat that each mode carries, and that of the free path needn't be the product of the other two. These medians follow whichever modes still carry the heat, so more scattering can raise them.", "Branches are counted from the lowest at each wavevector.", "The phonons' mesh has 250 wavevectors, and a listed mode's share of the heat is that of all its equivalent wavevectors together. The modes nearest Γ also stand for the longer waves that the mesh misses, so their shares, and those of the lowest frequencies, depend on the mesh.", "Tunnelling between branches is in the conductivity, and is left out of the shares of the heat and of the medians.", "An element's sites are numbered in the order in which the structure lists them.", "Wavevectors q are in the reciprocal axes of the conventional cell.", "The values leave out spin–orbit coupling.", "The remaining notes are on the crystal's structure and ground state.", "In a wide-gap oxide of Ti, V, Nb, Ta, Mo or W, the gap in r²SCAN is typically 0 to 15% below the measured edge of absorption, by our tests."], "caution": "Some of these results are doubtful; see the notes after them.", "values": {"conductivity_W_per_m_K": 1.4, "conductivity_by_axis_W_per_m_K": {"a": 1.4, "b": 1.4, "c": 1.4}, "principal_conductivities_W_per_m_K": [1.3, 1.4, 1.5], "isotopically_pure_conductivity_W_per_m_K": 1.4, "conductivity_in_100_nm_grains_W_per_m_K": 1.2, "conductivity_by_axis_within_one_100_nm_grain_W_per_m_K": {"a": 1.2, "b": 1.3, "c": 1.3}, "frequency_below_which_heat_is_carried_in_100_nm_grains_cm-1": {"50%": 49, "90%": 437}, "percent_of_heat_by_the_lowest_three_branches_in_100_nm_grains": 61, "lattice_thermal_diffusivity_mm2_per_s": 0.53, "isochoric_heat_capacity_MJ_per_m3_K": 2.59, "heat_carriers": {"median_free_path_nm": 8.5, "median_speed_km_per_s": 2.1, "median_lifetime_ps": 4.0, "percent_of_heat_capacity_that_carries_half_the_heat": 0.86}, "frequency_below_which_heat_is_carried_cm-1": {"50%": 46, "90%": 389}, "percent_of_heat_by_frequency_cm-1": {"0 to 100": 79, "100 to 200": 8, "200 to 300": 2, "300 to 400": 2, "400 to 500": 1, "500 to 600": 1, "600 to 700": 2, "700 to 800": 2, "over 800": 4}, "percent_of_heat_by_branch": {"1": 25, "2": 26, "3": 15, "4": 5, "5": 2, "6": 2, "7 to 72": 26}, "modes_that_carry_the_most_heat": [{"branch": 3, "at": "q = (0, 1/5, 0)", "equivalent_wavevectors": 2, "frequency_cm-1": 29, "speed_km_per_s": 4.7, "lifetime_ps": 12, "percent_of_heat": 3.5}, {"branch": 2, "at": "q = (1/5, 0, 0)", "equivalent_wavevectors": 2, "frequency_cm-1": 19, "speed_km_per_s": 2.5, "lifetime_ps": 26, "percent_of_heat": 3.0}, {"branch": 1, "at": "q = (1/5, 1/5, −1/5)", "equivalent_wavevectors": 4, "frequency_cm-1": 24, "speed_km_per_s": 2.1, "lifetime_ps": 17, "percent_of_heat": 2.6}, {"branch": 2, "at": "q = (1/5, 0, −1/5)", "equivalent_wavevectors": 2, "frequency_cm-1": 23, "speed_km_per_s": 2.6, "lifetime_ps": 18, "percent_of_heat": 2.5}, {"branch": 3, "at": "q = (1/5, 0, −1/5)", "equivalent_wavevectors": 2, "frequency_cm-1": 38, "speed_km_per_s": 4.0, "lifetime_ps": 6.7, "percent_of_heat": 2.3}, {"branch": 1, "at": "q = (1/5, 1/5, 0)", "equivalent_wavevectors": 4, "frequency_cm-1": 22, "speed_km_per_s": 2.1, "lifetime_ps": 17, "percent_of_heat": 2.2}, {"branch": 3, "at": "q = (1/5, 0, 0)", "equivalent_wavevectors": 2, "frequency_cm-1": 35, "speed_km_per_s": 4.2, "lifetime_ps": 6.0, "percent_of_heat": 2.0}, {"branch": 3, "at": "q = (1/5, 1/5, −1/5)", "equivalent_wavevectors": 4, "frequency_cm-1": 46, "speed_km_per_s": 3.8, "lifetime_ps": 4.0, "percent_of_heat": 1.9}], "heat_capacity_weighted_anharmonic_linewidth_percent_of_frequency": 5.2, "cubic_forces_at_classical_thermal_displacements_percent_of_harmonic": 21, "four_phonon_percent_of_heat_carrying_phonons_scattering": 14, "tunnelling_percent_of_conductivity": 30}, "structure": {"cell": {"a": 10.39, "b": 10.941, "c": 7.682, "beta": 126.03}, "sites": [["Rb", "4i", 0.1853, 0, 0.5322], ["La", "4g", 0, 0.1973, 0], ["W", "4h", 0, 0.3369, 0.5], ["W", "4i", 0.3024, 0, 0.0672], ["O", "4i", 0.0836, 0, 0.9084], ["O", "4i", 0.4859, 0, 0.6547], ["O", "8j", 0.0438, 0.2389, 0.3571], ["O", "8j", 0.1667, 0.3745, 0.0519], ["O", "8j", 0.2154, 0.3743, 0.7307]], "relaxed_in": "r²SCAN", "starting_structure": "a measured one from the Crystallography Open Database"}, "ground_state": {"method": "r²SCAN", "program": "dft", "energy_above_hull_meV_per_atom": 0, "magnetic_order": "none"}, "notes_on_the_results": {"notes": ["The direction of the lowest principal value lies 9° from the normal to b and c.", "The conductivity would be 13% higher without four-phonon scattering, and unchanged in the relaxation-time approximation.", "Our own correction for the longest sound waves, which phono3py's mesh samples poorly, gives 10% of the conductivity.", "The grains' walls are taken to scatter every phonon. The conductivity in grains includes 0.42 W/(m K) of tunnelling, which was calculated again with the walls' scattering added to the modes' widths. The values by axis within one grain include tunnelling.", "Tunnelling isn't calculated again for the mean values without four-phonon scattering and with one isotope of each element, but is held at 0.42 W/(m K).", "By the fitted force constants, the lowest optical mode at Γ is 44 cm⁻¹, with 51% of its kinetic energy on Rb, 19% on La and 19% on O (14% on O3); and the lowest mode of the waves that double the cell, at q = (0, 0, 1/2), is 37 cm⁻¹, moving the atoms mostly along b, with 39% of its kinetic energy on W (28% on W2 and 11% on W1), 32% on Rb, 16% on La and 12% on O. Under 40 cm⁻¹ the fit can be off by tens of cm⁻¹, and can hide a weak instability. A mode can be low because its atoms are heavy, so these shares needn't show which atom is held most loosely.", "At 600 K its phonons are strongly damped. Heat then also shifts their frequencies, which is left out, and can change the value by a third or more.", "A separate calculation of its harmonic spectrum, by frozen waves, found no imaginary mode at its own wavevectors."]}, "run_times": {"this_property": ["Drawing of randomly displaced supercells: 2 s on 4 vCPUs (Intel Xeon).", "r²SCAN single point, 72 runs: from 9 s (120 atoms, 2 k-points) to 52 s (120 atoms, 9 k-points) on 16 vCPUs, summing to 19 min.", "r²SCAN single point, 2 runs (72 atoms, 2 k-points): 15 to 16 s each on 4 vCPUs (AMD EPYC).", "r²SCAN DFPT permittivity and Born charges with their ground state (24 atoms, 3×3×3 k-mesh, further k-points of its own for the field's response): 16 s on 16 vCPUs (AMD EPYC).", "phono3py and FourPhonon, phonon Boltzmann transport with three-phonon scattering and randomly sampled four-phonon processes, after a fit of force constants to given forces (24 atoms, 250 three-phonon q-points): 8.6 min on 16 vCPUs (AMD EPYC).", "Together these used 7.4 vCPU-hours."]}}